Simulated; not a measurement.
{"formula": "C12H12AgK5N2O22S4", "space_group": "P-1", "property": "relaxed structure and formation energy", "method": {"name": "r²SCAN+rVV10", "program": "dft", "known_error": "On molecular and organic crystals with hydrogen in our tests, none with a Hubbard U, it put 14 formation energies 0.1 eV per atom below their measured enthalpies, and made volumes 5% too small, on average. Its competing phases and elements may have used any of our builds. Put on one zero, their energies agreed within 0.13 meV per atom in nine of ten, but about one magnetic run in fifty ended in another state."}, "notes": ["DFT took every step of the relaxation. No distortion of lower symmetry was looked for, except any that an order of spins or orbitals brings, so the crystal may be unstable against one.", "The hull is built from a list of measured and predicted phases of these elements, in the same method. Most of those were relaxed by a learned potential and then loosely by DFT, which in a few left the potential's cell as it was.", "In our tests the cohesive energies of 22 transition metals missed by 0.4 eV per atom on average, and a compound carries its elements' errors in proportion.", "The formation energy leaves out zero-point energy, which matters with so much hydrogen.", "An organic compound can lie far above the hull and still keep, since its bonds change only over high barriers.", "The groups are judged by their atoms' distances, and leave out bonds to metals.", "A label such as K1 counts that element's sites, in the structure's order.", "Our list of phases has no other structure of this formula, so none was compared.", "r²SCAN+rVV10 puts Cu's and Ag's filled d levels too high, so such a compound's gap is typically 0.8 to 1.5 eV too narrow, and can close."], "caution": "Some of these results are doubtful; see the notes after them.", "values": {"formation_energy_eV_per_atom": -0.931, "energy_above_hull_meV_per_atom": 274, "cohesive_energy_eV_per_atom": 4.6, "band_gap_eV": 2.09, "gap_is_direct": true, "least_direct_gap_eV": 2.09, "density_g_per_cm3": 2.41, "volume_Å3_per_atom": 11.5, "magnetic_order": "none", "covalent_groups_of_non_metals_per_formula_unit": {"C6H2NO9S2": 2, "H2O": 4}, "dimensions_of_bonding": 3, "is_polar": false, "nearest_neighbours_Å": {"O–H": 0.97, "C–H": 1.08, "O–N": 1.24, "C–O": 1.26, "C–C": 1.37, "O–S": 1.46, "Ag–O": 2.26, "K–O": 2.64}, "neighbours": {"K1": "8 O at 2.78 to 2.95 Å [distorted KO₈ hexagonal bipyramid]", "K2 and K3": "9 O at 2.64 to 3.03 Å [more O from 3.50 Å]", "Ag": "4 O (2 at 2.26 and 2 at 2.62 Å, the nearest two 180° apart) and 2 C at 2.90 Å", "C1": "1 H at 1.08 Å and 2 C at 1.37 and 1.40 Å (C–C–C 120°)", "C2 and C6": "2 C at 1.37 to 1.45 Å (120 to 124° apart) and 1 S at 1.76 to 1.77 Å", "C3": "2 C at 1.40 and 1.46 Å and 1 N at 1.42 Å", "C4": "1 H at 1.09 Å, 2 C at 1.37 and 1.41 Å (C–C–C 120°) and 1 Ag at 2.90 Å", "C5": "1 O at 1.26 Å and 2 C at 1.45 and 1.46 Å", "O1, O5 and O8": "1 S at 1.46 Å and 3 K at 2.64 to 3.03 Å", "O2": "1 S at 1.47 Å, 1 Ag at 2.62 Å and 2 K at 2.72 and 2.82 Å", "O3": "2 H at 0.97 Å (102° apart) and 2 K at 2.76 and 2.93 Å (K–O–K 74°)", "O4": "2 H at 0.97 and 0.98 Å (106° apart) and 1 Ag at 2.26 Å", "O6": "1 N at 1.24 Å", "O7": "1 S at 1.49 Å and 2 K at 2.78 and 2.93 Å", "O9": "1 N at 1.24 Å and 3 K (1 at 2.70, 1 at 2.72 and 1 at 2.82 Å)", "O10": "1 C at 1.26 Å and 3 K (1 at 2.77, 1 at 2.81 and 1 at 2.85 Å)", "O11": "1 S at 1.46 Å and 1 K at 2.78 Å", "N": "2 O at 1.24 Å (121° apart) and 1 C at 1.42 Å", "H1, H2 and H4": "1 O at 0.97 Å, facing 1 O at 2.02 to 2.22 Å (O–H···O 136 to 156°)", "H3 and H6": "1 C at 1.08 to 1.09 Å", "H5": "1 O at 0.98 Å, facing 1 O at 1.81 Å (O–H···O 168°)", "S1 and S2": "3 O at 1.46 to 1.49 Å and 1 C at 1.76 to 1.77 Å"}, "shortest_distances_of_other_pairs_Å": {"K–S": 3.31, "K–K": 3.43}, "lowest_mixture_of_other_formulas": [{"formula": "NH4HCO3", "space_group": "Pccn", "share_of_atoms": 0.345, "formation_energy_eV_per_atom": -0.965, "structure_is_from": "the Materials Project"}, {"formula": "K2SO4", "space_group": "Pnma", "share_of_atoms": 0.241, "formation_energy_eV_per_atom": -2.098, "structure_is_from": "the Materials Project"}, {"formula": "CO2", "space_group": "Pa-3", "share_of_atoms": 0.116, "formation_energy_eV_per_atom": -1.384, "structure_is_from": "the Materials Project"}, {"formula": "C", "share_of_atoms": 0.116}, {"formula": "KHCO3", "space_group": "P-1", "share_of_atoms": 0.103, "formation_energy_eV_per_atom": -1.664, "structure_is_from": "the Materials Project"}, {"formula": "AgS2", "space_group": "Pa-3", "share_of_atoms": 0.052, "formation_energy_eV_per_atom": -0.093, "structure_is_by_analogy": true}, {"formula": "H2O", "space_group": "R-3", "share_of_atoms": 0.026, "formation_energy_eV_per_atom": -1.067, "structure_is_from": "the Materials Project"}], "energy_above_that_mixture_meV_per_atom": 274}, "structure": {"cell": {"a": 6.926, "b": 8.982, "c": 11.032, "alpha": 87.51, "beta": 84.58, "gamma": 77.68}, "sites": [["K", "1a", 0, 0, 0], ["K", "2i", 0.2406, -0.0082, 0.5296], ["K", "2i", 0.4131, 0.1178, 0.1944], ["Ag", "1c", 0, 0.5, 0], ["C", "2i", 0.2253, 0.5409, 0.598], ["C", "2i", 0.2182, 0.595, 0.7129], ["C", "2i", 0.3231, 0.3906, 0.5721], ["C", "2i", 0.312, 0.501, 0.805], ["C", "2i", 0.4054, 0.282, 0.6657], ["C", "2i", 0.3957, 0.3513, 0.7833], ["O", "2i", 0.0404, 0.1662, 0.3484], ["O", "2i", 0.0427, 0.2494, 0.1346], ["O", "2i", 0.0843, 0.808, 0.3645], ["O", "2i", 0.116, 0.593, 0.1596], ["O", "2i", 0.2158, 0.874, 0.7748], ["O", "2i", 0.2653, 0.4427, 0.3713], ["O", "2i", 0.3065, 0.8355, 0.1282], ["O", "2i", 0.3601, 0.1193, 0.9252], ["O", "2i", 0.4295, 0.2184, 0.4192], ["O", "2i", 0.4786, 0.1429, 0.651], ["O", "2i", 0.4625, 0.3327, 1.0111], ["N", "2i", 0.3388, 0.3485, 0.4488], ["H", "2i", 0.2057, 0.5106, 0.1981], ["H", "2i", 0.1706, 0.8392, 0.2981], ["H", "2i", 0.1577, 0.6136, 0.526], ["H", "2i", 0.0598, 0.7144, 0.335], ["H", "2i", 0.192, 0.6721, 0.1377], ["H", "2i", 0.3209, 0.5467, 0.8935], ["S", "2i", 0.0789, 0.7766, 0.7529], ["S", "2i", 0.4816, 0.2337, 0.9078]], "relaxed_in": "r²SCAN+rVV10", "before_relaxation": {"source": "a measured one from the Crystallography Open Database", "space_group": "P-1", "cell": {"a": 7.207, "b": 9.39, "c": 11.382, "alpha": 87.48, "beta": 84.88, "gamma": 71.74}, "sites": [["K", "1a", 0, 0, 0], ["K", "2i", 0.2408, 0.0009, 0.5301], ["K", "2i", 0.4071, 0.1275, 0.1908], ["Ag", "1c", 0, 0.5, 0], ["C", "2i", 0.2277, 0.5448, 0.6012], ["C", "2i", 0.2299, 0.5963, 0.7109], ["C", "2i", 0.3188, 0.3924, 0.5749], ["C", "2i", 0.3278, 0.4961, 0.7982], ["C", "2i", 0.4032, 0.2802, 0.6627], ["C", "2i", 0.4064, 0.3466, 0.7762], ["O", "2i", 0.0194, 0.1544, 0.3502], ["O", "2i", 0.0188, 0.2267, 0.143], ["O", "2i", 0.1055, 0.8046, 0.3658], ["O", "2i", 0.1375, 0.5733, 0.131], ["O", "2i", 0.2386, 0.8618, 0.7638], ["O", "2i", 0.2498, 0.4518, 0.3815], ["O", "2i", 0.3005, 0.8666, 0.1447], ["O", "2i", 0.3697, 0.1343, 0.9199], ["O", "2i", 0.3972, 0.2216, 0.4239], ["O", "2i", 0.4675, 0.141, 0.6478], ["O", "2i", 0.4984, 0.3192, 0.9928], ["N", "2i", 0.3208, 0.353, 0.4547], ["H", "2i", 0.144, 0.545, 0.209], ["H", "2i", 0.151, 0.84, 0.306], ["H", "2i", 0.1655, 0.6108, 0.5431], ["H", "2i", 0.165, 0.711, 0.363], ["H", "2i", 0.185, 0.651, 0.125], ["H", "2i", 0.3387, 0.5324, 0.8712], ["S", "2i", 0.0985, 0.7833, 0.7478], ["S", "2i", 0.4999, 0.2239, 0.8952]]}}, "measured": ["Measured at an unlisted temperature: a = 7.207 Å, b = 9.390 Å, c = 11.382 Å, α = 87.48°, β = 84.88° and γ = 71.74° (Wu et al., Dalton Transactions, 2009; COD 7001139). The relaxed volume is 8.4% smaller. In the measured cell, the relaxed fractional coordinates put the farthest atom 0.84 Å from its measured place. One Ag atom's 2 nearest O in the measured crystal lie at a mean of 2.11 Å, and in the relaxed one the same atoms lie at a mean of 2.26 Å. Either the calculation or the measurement may be at fault, since published coordinates are often much less sure than the cell."], "notes_on_the_results": {"notes": ["Its volume ends 8% smaller than in the measured structure from which it began.", "Through its 4 O, Ag shares corners with 2 S. Through its 3 O, S1 shares a corner with 1 Ag. Through its 3 O, S2 shares no corner. That count leaves out K, C and N.", "Started from a learned potential's guess instead, DFT ends with 22 of the 58 atoms over 0.15 Å from the places that are given, by up to 0.90 Å for H, in a cell that is strained by up to 4%. That is 59 meV lower for all 58 atoms together.", "The formation energy is relative to bcc K, fcc Ag, graphite, O₂ molecules, N₂ molecules, H₂ molecules and orthorhombic S₈.", "No moments survive from a start with parallel spins.", "The band gap is direct, at the zone-boundary point k = (0.5, 0, 0.5). The conduction bands are as low at the zone-boundary point k = (0.5, 0.5, 0.5), to within 0.01 eV. Here k is in the reciprocal axes of the conventional cell."]}, "run_times": {"relaxation_and_ground_state": ["The learned potential PET-MAD, first guess at the structure, which DFT may not use (58 atoms): 40 s on 4 vCPUs (AMD EPYC).", "r²SCAN+rVV10 single point, 2 runs (58 atoms, spin-polarised): 18 s (12 k-points) and 21 s (18 k-points) on 16 vCPUs (AMD EPYC).", "r²SCAN+rVV10 relaxation, 6 runs (58 atoms): from 13 s (12 k-points, 2 steps) to 45 s (12 k-points, 13 steps) on 16 vCPUs, summing to 3.6 min.", "r²SCAN+rVV10 single point with band energies, 2 runs (58 atoms, 18 k-points): 30 s (bands at 32 k-points) and 52 s (bands at 96 k-points) on 16 vCPUs (AMD EPYC).", "Together these used 93 vCPU-minutes."]}}